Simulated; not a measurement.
{"formula": "C15H16Cl2N2Pd", "space_group": "P-1", "property": "band gap", "method": {"name": "HSE06, without phonons or spin–orbit coupling, but for the values that name the coupling", "program": "dft", "known_error": ""}, "notes": ["If this gap lies between the filled and the empty d levels of Pd, excitations within that shell can absorb light far below it.", "Coordinates of k are in the reciprocal axes of the conventional cell."], "structure": {"cell": {"a": 7.521, "b": 9.087, "c": 11.882, "alpha": 82.48, "beta": 77.53, "gamma": 70.17}, "sites": [["N", "2i", 0.1069, 0.1741, 0.0723], ["N", "2i", 0.3911, 0.6657, 0.6935], ["H", "2i", 0.0212, 0.3401, 0.9364], ["H", "2i", 0.0328, 0.7225, 0.3944], ["H", "2i", 0.0661, 0.8413, 0.1945], ["H", "2i", 0.0874, 0.0886, 0.0329], ["H", "2i", 0.162, 0.3862, 0.0205], ["H", "2i", 0.1421, 0.926, 0.6247], ["H", "2i", 0.1564, 0.5099, 0.5375], ["H", "2i", 0.1871, 0.0687, 0.4345], ["H", "2i", 0.2721, 0.2388, 0.9184], ["H", "2i", 0.2408, 0.014, 0.1966], ["H", "2i", 0.2716, 0.2844, 0.6713], ["H", "2i", 0.3018, 0.1899, 0.1689], ["H", "2i", 0.3581, 0.7237, 0.0499], ["H", "2i", 0.3995, 0.0423, 0.0675], ["H", "2i", 0.3868, 0.5145, 0.8977], ["H", "2i", 0.4852, 0.9681, 0.289], ["Pd", "2i", 0.1425, 0.7457, 0.8107], ["C", "2i", 0.1427, 0.2924, 0.981], ["C", "2i", 0.1591, 0.6728, 0.3299], ["C", "2i", 0.1787, 0.7385, 0.2197], ["C", "2i", 0.2691, 0.8805, 0.5596], ["C", "2i", 0.2728, 0.1004, 0.13], ["C", "2i", 0.2809, 0.4599, 0.4718], ["C", "2i", 0.2955, 0.9592, 0.454], ["C", "2i", 0.3014, 0.5344, 0.3623], ["C", "2i", 0.3444, 0.67, 0.1372], ["C", "2i", 0.3994, 0.2365, 0.6073], ["C", "2i", 0.4119, 0.74, 0.5876], ["C", "2i", 0.42, 0.3207, 0.4986], ["C", "2i", 0.4633, 0.9016, 0.3703], ["C", "2i", 0.4696, 0.4657, 0.2787], ["C", "2i", 0.4864, 0.5379, 0.1656], ["Cl", "2i", 0.0205, 0.577, 0.7488], ["Cl", "2i", 0.2511, 0.9262, 0.8723]], "relaxed_in": "r²SCAN+rVV10", "starting_structure": "a measured one from the Crystallography Open Database"}, "values": {"band_gap_eV": 2.76, "gap_type": "indirect, but nearly direct", "valence_top_at": "zone-boundary point k = (0.5, 0, 0.5)", "conduction_bottom_at": "zone-boundary point k = (0, 0.5, 0.5)", "least_direct_gap_eV": 2.79, "least_direct_gap_at": "zone-boundary point k = (0, 0.5, 0)", "band_gap_with_spin_orbit_eV": 2.74}, "ground_state": {"method": "r²SCAN+rVV10", "program": "dft", "energy_above_hull_meV_per_atom": 181, "band_gap_eV": 2.11, "magnetic_order": "none"}, "notes_on_the_results": {"notes": ["The gap with spin–orbit coupling is HSE06's, less the 0.02 eV that the coupling takes from the gap in r²SCAN on this structure."]}, "run_times": {"this_property": ["HSE06 single point with band energies (72 atoms, 12 k-points, bands at 7 k-points): 69 s on 32 vCPUs (Intel Xeon).", "r²SCAN single point, 2 runs (72 atoms): 17 s (12 k-points) and 46 s (60 k-points) on 16 vCPUs (Intel Xeon).", "r²SCAN single point with band energies, 3 runs (72 atoms, 12 k-points): from 22 s (bands at 15 k-points) to 71 s (bands at 90 k-points) on 16 vCPUs, summing to 2.2 min.", "r²SCAN+SOC single point with band energies (72 atoms, 12 k-points, with a search for the band edges over many further k-points): 83 s on 16 vCPUs (Intel Xeon).", "Together these used 1.8 vCPU-hours.", "Of these, the runs added for a study of the band edges with spin–orbit coupling (methods run: r²SCAN, r²SCAN+SOC) used 74 vCPU-minutes.", "A calculation may also rest on runs that weren't added for it."]}}